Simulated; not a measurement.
{"formula": "SrRh12Si6", "space_group": "R-3m", "property": "electric field gradients and quadrupole couplings", "method": {"name": "r²SCAN", "program": "dft", "known_error": "In our tests on 74 crystals, 83 quadrupole couplings of various elements lay typically 10% from the measured ones, and within 25% four times in five, though small ones can be far off."}, "notes": ["The gradients are for atoms at rest. Vzz is the tensor's principal value of largest size. A coupling is the size of eQVzz/h, for the isotope's tabulated quadrupole moment Q (Stone, IAEA, INDC(NDS)-0833, 2021). A site's number counts its element's sites in the structure's order."], "caution": "Some of these results are doubtful; see the notes after them.", "structure": {"cell": {"a": 11.003, "c": 8.265}, "sites": [["Sr", "3a", 0, 0, 0], ["Rh", "18g", 0.3678, 0, 0.5], ["Rh", "18h", 0.0864, 0.9136, 0.3606], ["Si", "18h", 0.1455, 0.8545, 0.6123]], "relaxed_in": "r²SCAN", "starting_structure": "a calculated one from the Alexandria database"}, "values": {"sites": {"Sr": {"Vzz_1e21_V_per_m2": -2.79, "asymmetry": 0.0, "Vzz_axis": "along c", "isotope": "87Sr", "quadrupole_coupling_size_MHz": 20.6, "highest_NQR_line_MHz": 3.43}, "Rh1": {"Vzz_1e21_V_per_m2": -7.03, "asymmetry": 0.74}, "Rh2": {"Vzz_1e21_V_per_m2": -4.42, "asymmetry": 0.92}, "Si": {"Vzz_1e21_V_per_m2": 2.84, "asymmetry": 0.45}}}, "ground_state": {"method": "r²SCAN", "program": "dft", "energy_above_hull_meV_per_atom": 15, "magnetic_order": "none"}, "notes_on_the_results": {"notes": ["At Rh1, Rh2 and Si, a coarser mesh of k-points may change the gradient by up to a quarter, or by 0.04 × 10²¹ V/m² where it is small.", "Where the asymmetry is near 1, Vzz's sign and axis say little."]}, "run_times": {"this_property": ["r²SCAN single point with electric field gradients, 2 runs (19 atoms): 9 s (7×7×7 k-mesh) and 14 s (9×9×9 k-mesh) on 16 vCPUs (AMD EPYC)."]}}